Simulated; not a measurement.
{"formula": "Mg8NiPt2", "space_group": "Immm", "property": "Bader charges", "method": {"name": "r²SCAN, with Bader's analysis of the density", "program": "our DFT code", "known_error": "In our tests on over 100 crystals, our DFT code's and VASP's mean charges of an element differed by 0.01 e in the median, and by about 0.3 e at most, in perchlorates, where our DFT code's match a calculation with all the electrons."}, "notes": ["Sites are numbered by element in the order of the structure's list, and are given only where an element's atoms differ by 0.05 e or more.", "A Bader charge is not an oxidation state: in a salt it's usually smaller, and in an alloy it also counts how the atoms share the space.", "Our own script averages the atoms' charges, and gives any maximum of the density on a bond between two like atoms of a non-metal or metalloid to those atoms.", "Electrons between the atoms, as in an electride, count as an atom's unless the density has a maximum there.", "The values leave out spin–orbit coupling."], "structure": {"cell": {"a": 4.381, "b": 7.406, "c": 12.117}, "sites": [["Mg", "4g", 0, 0.3138, 0], ["Mg", "4i", 0, 0, 0.1391], ["Mg", "8l", 0, 0.2187, 0.343], ["Ni", "2b", 0, 0.5, 0.5], ["Pt", "4j", 0.5, 0, 0.3037]], "relaxed_in": "r²SCAN", "starting_structure": "a calculated one from the Alexandria database"}, "values": {"mean_charges_e": {"Mg": 1.47, "Ni": -3.84, "Pt": -3.95}, "charges_of_unlike_sites_e": {"Mg1": 1.4, "Mg2": 1.47, "Mg3": 1.5}, "mean_basin_volumes_Å3": {"Mg": 7.0, "Ni": 45.8, "Pt": 47.5}}, "ground_state": {"method": "r²SCAN", "program": "our DFT code", "energy_above_hull_meV_per_atom": 64, "magnetic_order": "none"}, "run_times": {"this_property": ["Our DFT code, r²SCAN single point with Bader charges (11 atoms, 480 k-points): 71 s on 4 vCPUs (Intel Xeon)."]}}